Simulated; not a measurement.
{"subject": "Segregation of As in place of Si to the coincidence interface of tetragonal MoSi2(110) with β-Si3N4(0001)", "series": ["Guests in place of Si at the coincidence interface of tetragonal MoSi2(110) with β-Si3N4(0001), in which the guest changes", "As in place of Si at the interfaces of MoSi2 (C11b), in which the other material or the faces that meet changes"], "method": "Plane-wave PAW r²SCAN, at a cutoff of 510 eV, with no spin–orbit coupling, zero-point energy or entropy. The periodic cell has 110 sites and one guest for every 0.53 nm² of the interface, 7.8 Å from its images. Its size is fixed, and its second interface, whose atoms are held, is 13.6 Å away across the MoSi2. The learned potential PET-MAD proposed forms at the interface from 61 starts. r²SCAN relaxed 7 of those forms, mostly the likeliest to be lowest. The perfect crystal, in a cell of 81 sites, was searched likewise. Throughout, the perfect crystal included, the guest replaces one Si atom. It may prefer another sort of site, which isn't compared here. A guest beside a vacancy wasn't tried, and a large one may lie lower there. Nor was it tried on the sites of the Si3N4 or inside that, where it may lie lower. Relaxations ran to 0.015 eV/Å, looser than the program's default, on 6 k-points with a Gaussian smearing of 0.25 eV. Each energy is a single point on 42 k-points, at a smearing of 0.15 eV, with a search for lower electronic states, extrapolated to no smearing. In those the program solves a few k-points and interpolates to the rest, which isn't its default, and the search's trials take a coarser mesh. The other cells' meshes are about as dense. The other methods are such single points on r²SCAN's lowest structures, scaled to their own volume of MoSi2: PBEsol (480 eV, lengths × 0.9978) and RPBE (480 eV, lengths × 1.0101). Neighbours are an element's atoms up to 1.25 times as far as its nearest. A segregation energy is a form's energy less that of the guest's lowest form in the perfect crystal, so a negative one means that the interface binds it. The perfect crystal's lowest form was also relaxed in r²SCAN in a cell of 432 sites. That changes its lowest energy by -0.05 eV in r²SCAN, -0.05 eV in PBEsol and -0.05 eV in RPBE, and the segregation energies count from there. Whether the guest would dissolve or precipitate isn't tested.", "known_errors": "In our tests on 6 cases at interfaces, twice the area moved the lowest segregation energy by 0.04 eV on average (8% of the mean size, and at most 0.11 eV), and the change in the work of separation by 0.07 eV on average (8% of the mean size, and at most 0.18 eV). Harder searches on other potentials found a form over 0.05 eV lower, in the bulk or at the interface, in none of 20 random cases, and on the faces in 4 of 20. None of those tests had a compound wire or SiO2. In MoSi2 and WSi2 a defect's energy can converge slowly with the cell's size. So a weak binding's sign may differ at a lower coverage. ", "lab_check": "Too few measurements could be compared to pass or fail our segregation energies at interfaces. Against the only one, a loosely measured enthalpy at Al's interface with Al₂O₃, r²SCAN bound the guest too weakly, by 57% of the measured size.", "clean_interface": {"method": "r²SCAN", "surface_cells_of_wire_and_partner": [3, 1], "angle_between_their_shortest_lattice_vectors_deg": 29.9, "wire_strain_percent": 0, "partner_principal_strains_percent": [3.1, 2.8], "wire_thickness_A": 13.6, "partner_thickness_A": 12.1, "wire_atoms_in_a_full_layer": 9, "wire_atoms_added_at_the_interface": 0, "wires_outer_layers": [{"atoms": 9, "spacing_from_the_partners_first_layer_A": 2.05}], "pairs_across_the_interface": {"Mo-N": {"shortest_A": 2.8}, "Mo-Si": {"shortest_A": 2.46, "within_3.18_A": {"pairs_per_nm2": 5.6, "mean_A": 2.51}}, "Si-N": {"shortest_A": 1.77, "within_2.18_A": {"pairs_per_nm2": 7.5, "mean_A": 1.89}}, "Si-Si": {"shortest_A": 2.51, "within_2.66_A": {"pairs_per_nm2": 7.5, "mean_A": 2.57}}}, "work_of_separation_J_m2": 2.25, "work_of_adhesion_against_a_perfect_face_J_m2": 2.25, "work_of_parting_one_layer_within_the_wire_J_m2": 3.57, "found_by": "learned potentials' searches over translations and the number of the wire's formula units, with the lowest forms relaxed in r²SCAN. The orientation and termination were chosen, and the interface was kept sharp."}, "in_the_perfect_crystal": [{"form": "in place of Si", "r²SCAN": {"site_without_the_guest": {"neighbours": "9 Si at a mean 2.88 Å and 5 Mo at a mean 2.60 Å", "Voronoi_volume_A3": 13.4}, "guest_to_neighbours_A": {"Mo": [2.6, 2.6, 2.6, 2.6, 2.63], "Si": [2.64, 2.69, 2.69, 2.69, 2.69, 3.22, 3.22, 3.22, 3.22]}, "guest_Voronoi_volume_A3": 13.8, "largest_move_of_the_host_A": 0.06, "guest_Bader_charge_e": -0.54}}], "at_the_interface": [{"form": "in place of Si, 1.2 Å from the plane", "such_places_per_nm2": 1.88, "r²SCAN": {"site_without_the_guest": {"neighbours": "5 Si at a mean 2.66 Å, 4 Mo at a mean 2.60 Å and 3 N at a mean 3.39 Å", "Voronoi_volume_A3": 15.1}, "guest_to_neighbours_A": {"Mo": [2.57, 2.59, 2.59, 2.63], "Si": [2.63, 2.69, 2.82, 2.83, 3.14, 3.21], "N": [3.15, 3.25, 3.46]}, "guest_Voronoi_volume_A3": 16.5, "largest_move_of_the_host_A": 0.6, "guest_Bader_charge_e": -0.48, "segregation_energy_eV": -0.93}}, {"form": "in place of Si, 1.2 Å from the plane (the roomiest site)", "such_places_per_nm2": 1.88, "r²SCAN": {"site_without_the_guest": {"neighbours": "5 Si at a mean 2.67 Å, 4 Mo at a mean 2.60 Å and 4 N at a mean 3.47 Å", "Voronoi_volume_A3": 15.3}, "guest_to_neighbours_A": {"Mo": [2.57, 2.59, 2.62, 2.67], "Si": [2.6, 2.64, 2.64, 2.78, 3.16, 3.25], "N": [3.23, 3.28, 3.44, 3.68]}, "guest_Voronoi_volume_A3": 16.1, "largest_move_of_the_host_A": 0.11, "guest_Bader_charge_e": -0.6, "segregation_energy_eV": -0.89}}, {"form": "in place of Si, 3.3 Å from the plane", "such_places_per_nm2": 1.88, "r²SCAN": {"site_without_the_guest": {"neighbours": "5 Mo at a mean 2.61 Å and 6 Si at a mean 2.77 Å", "Voronoi_volume_A3": 14.0}, "guest_to_neighbours_A": {"Mo": [2.54, 2.58, 2.61, 2.63, 2.7], "Si": [2.63, 2.65, 2.68, 2.78, 3.02, 3.2, 3.25, 3.28]}, "guest_Voronoi_volume_A3": 14.4, "largest_move_of_the_host_A": 0.08, "guest_Bader_charge_e": -0.55, "segregation_energy_eV": -0.74}}, {"form": "in place of Si, 3.3 Å from the plane", "such_places_per_nm2": 1.88, "r²SCAN": {"site_without_the_guest": {"neighbours": "5 Mo at a mean 2.60 Å and 6 Si at a mean 2.72 Å", "Voronoi_volume_A3": 13.5}, "guest_to_neighbours_A": {"Mo": [2.48, 2.6, 2.61, 2.62, 2.66], "Si": [2.65, 2.66, 2.68, 2.7, 2.75, 3.25, 3.27]}, "guest_Voronoi_volume_A3": 14.0, "largest_move_of_the_host_A": 0.09, "guest_Bader_charge_e": -0.55, "segregation_energy_eV": -0.63}}, {"form": "in place of Si, 3.3 Å from the plane", "such_places_per_nm2": 1.88, "r²SCAN": {"site_without_the_guest": {"neighbours": "5 Mo at a mean 2.61 Å and 9 Si at a mean 2.88 Å", "Voronoi_volume_A3": 13.7}, "guest_to_neighbours_A": {"Mo": [2.51, 2.6, 2.6, 2.62, 2.63], "Si": [2.66, 2.66, 2.66, 2.68, 3.0, 3.11, 3.16, 3.2, 3.23]}, "guest_Voronoi_volume_A3": 14.0, "largest_move_of_the_host_A": 0.43, "guest_Bader_charge_e": -0.54, "segregation_energy_eV": -0.55}}, {"form": "in place of Si, 3.4 Å from the plane", "such_places_per_nm2": 1.88, "r²SCAN": {"site_without_the_guest": {"neighbours": "5 Mo at a mean 2.58 Å and 9 Si at a mean 2.88 Å", "Voronoi_volume_A3": 13.4}, "guest_to_neighbours_A": {"Mo": [2.49, 2.6, 2.61, 2.62, 2.64], "Si": [2.65, 2.67, 2.68, 2.68, 3.08, 3.18, 3.2, 3.21, 3.26]}, "guest_Voronoi_volume_A3": 14.2, "largest_move_of_the_host_A": 0.43, "guest_Bader_charge_e": -0.56, "segregation_energy_eV": -0.51}}, {"form": "in place of Si, 0.9 Å from the plane (the tightest site)", "such_places_per_nm2": 1.88, "r²SCAN": {"site_without_the_guest": {"neighbours": "1 N at a mean 1.91 Å, 5 Si at a mean 2.63 Å and 4 Mo at a mean 2.68 Å", "Voronoi_volume_A3": 12.8}, "guest_off_that_site_A": 0.44, "guest_to_neighbours_A": {"N": [1.88], "Mo": [2.51, 2.62, 2.88], "Si": [2.55, 2.63, 2.8, 2.96, 3.12]}, "guest_Voronoi_volume_A3": 14.8, "largest_move_of_the_host_A": 0.5, "guest_Bader_charge_e": 0.1, "segregation_energy_eV": 0.2}}], "lowest_form": {"segregation_energy_eV": {"r²SCAN": -0.93, "PBEsol": -0.87, "RPBE": -0.9}, "agreement": "The methods agree on the sign. In r²SCAN, PBEsol and RPBE the interface binds the guest. They span 0.06 eV, or 6% of the largest."}, "cohesion": {"method": "The cell is parted between its two materials by 13 Å of vacuum, with a dipole correction, and relaxed. The change in the work of separation is the guest's energy on the faces less that in its lowest form at the interface (Rice and Wang's measure), so a positive one strengthens it and a negative one embrittles it. This is ideal brittle parting, with no plasticity, and it matters only as far as the guest gathers there. r²SCAN relaxed 2 of the potential's forms on the faces. The two materials stay joined at the cell's second interface.", "lab_check": "This sort missed its lab check, of the sign of a guest's effect on adhesion. With the guest in the lowest form that counted on either face, r²SCAN (in some cases r²SCAN+rVV10) had the right sign in 12 of 13 cases where it lowers a measured adhesion, and in 6 of 11 where it raises one (3 of 11 before we found values on oxides' faces unsound, and stopped counting them). With the guest kept on the wire's face those were 9 of 13 and 9 of 11. Most of the measurements are loose, and a bare face can be far more reactive than a real one.", "doubts": ["Some of these results are doubtful; see the notes after them."], "with_the_guest_on_the_face_of_the_wire": {"form": "in place of Si, 0.3 Å beyond the outermost plane of the face of MoSi2", "r²SCAN": {"site_without_the_guest": {"neighbours": "4 Si at a mean 2.61 Å and 4 Mo at a mean 2.61 Å"}, "guest_off_that_site_A": 0.35, "guest_to_neighbours_A": {"Mo": [2.59, 2.6, 2.73, 2.83], "Si": [2.61, 2.76, 2.78, 2.95]}, "largest_move_of_the_host_A": 0.14, "guest_Bader_charge_e": -0.54, "change_in_work_function_eV": 0.09, "segregation_energy_eV": -0.81}, "change_in_work_of_separation_eV_per_guest": {"r²SCAN": 0.12, "PBEsol": 0.12, "RPBE": 0.04}, "at_this_coverage": {"r²SCAN": {"J_m2": 0.04, "percent_of_the_clean_work": 1.6}}, "agreement": "In r²SCAN and PBEsol it raises the work of this parting, which may not be the easiest. In RPBE the value is within 0.05 eV of zero. They span 0.08 eV, or 67% of the largest."}, "with_the_guest_on_the_face_of_the_other_material": "No form there counted, so there's no value, though that parting may be the easier one.", "notes_on_the_results": {"doubts": ["So its faces are metastable, and the value of a guest that disturbs them is unsure by up to about 0.3 eV."]}}, "structure": {"about": "The lowest form at the interface, relaxed in r²SCAN, in Å, from the guest outwards. The interface is normal to z.", "cell": [[6.765, 3.918, 0.0], [-6.787, 3.918, 0.0], [-1.081, -1.004, 25.682]], "atoms": "As 0.00 0.00 0.00; Mo 2.24 1.24 -0.16; Mo -2.28 1.22 -0.14; Mo -0.06 -2.59 0.03; Si 1.12 0.64 -2.29; Mo -1.14 -0.67 -2.28; Si -0.16 2.63 0.50; Si -2.37 -1.50 0.27; Si 2.49 -1.22 0.55; Si 1.11 -1.98 -2.16; N -1.86 -1.49 2.06; Si -1.15 1.95 -2.27; N 0.04 2.36 2.24; Si -2.55 0.20 2.13; Si 1.77 2.04 2.17; N 2.24 -1.32 2.28; Si 1.24 -2.72 2.25; Mo 1.09 3.26 -2.27; Si -3.42 0.64 -2.23; Mo 3.38 -0.67 -2.33; N -2.09 0.94 3.63; Si -1.06 2.37 3.56; N 2.22 1.24 3.64; Si 3.36 1.94 -2.27; Si 4.50 -0.08 -0.11; Si -0.05 -0.01 -4.50; Si -1.46 -2.45 3.49; Si -4.54 -0.06 0.17; N 0.28 -2.70 3.67; Si 2.88 -0.39 3.57; N -4.36 -0.16 2.14; Si 2.22 -1.31 -4.52; Si -0.03 2.62 -4.50; Mo 2.22 1.31 -4.54; Mo -0.03 -2.61 -4.53; Si -2.29 -1.30 -4.52; Mo -2.30 1.30 -4.53; N -0.08 2.32 5.02; N -1.90 -1.59 4.97; Si -2.61 0.03 5.02; N 2.38 -1.22 5.03; Si 1.68 2.13 5.03; N 4.63 -0.16 3.42; Si 1.35 -2.66 5.05; Si 5.65 0.65 -2.23; Si 4.47 0.00 -4.51; Si -4.57 0.00 -4.48; N -4.38 -0.16 4.99; N -2.10 0.87 6.46; Mo -1.19 -0.64 -6.76; Si 1.08 0.67 -6.80; N 2.17 1.26 6.46; Si -1.07 2.32 6.45; N 0.37 -2.64 6.49; Si -1.39 -2.46 6.42; Si 2.90 -0.35 6.44; Si -1.20 1.98 -6.76; Si 1.07 -1.95 -6.79; Mo 3.34 -0.63 -6.76; Mo 1.06 3.28 -6.75; Si -3.44 0.68 -6.79; Si 3.32 1.97 -6.78; N 4.66 -0.17 6.42; N -0.07 2.30 7.88; N -1.86 -1.60 7.87; Si -2.59 0.02 7.89; N 2.40 -1.21 7.88; Si 1.69 2.13 7.90; Si 1.38 -2.66 7.92; Si 5.59 0.67 -6.80; N -4.36 -0.17 7.92; Si -0.10 0.02 -9.06; Mo 2.18 1.33 -8.98; Mo -0.07 -2.58 -9.00; Mo -2.35 1.35 -8.97; Si -0.10 2.64 -9.00; Si 2.19 -1.26 -9.06; Si -2.33 -1.29 -9.05; N -2.08 0.88 9.31; N 2.21 1.25 9.32; Si -1.04 2.32 9.33; Si -1.37 -2.46 9.31; N 0.39 -2.66 9.37; Si 2.93 -0.37 9.30; Si -4.59 0.03 -9.01; Si 4.43 0.03 -9.14; N 4.69 -0.17 9.36; N 0.02 2.33 10.72; N -1.87 -1.55 10.70; N 2.42 -1.29 10.69; Si -2.59 0.06 10.77; Si 1.77 2.11 10.78; Si 1.38 -2.70 10.84; Si 1.02 0.76 -11.19; Mo -1.20 -0.62 -11.20; Mo 1.01 3.32 -11.12; Si -3.42 0.69 -11.16; N -4.34 -0.18 10.90; Mo 3.28 -0.55 -11.33; Si 1.22 -2.00 -11.64; Si -1.23 1.87 -11.86; N -2.04 1.02 12.08; N 2.31 1.14 12.10; Si 3.09 2.14 -11.83; Si -0.89 2.34 12.20; Si 2.96 -0.48 12.12; Si -1.45 -2.34 12.19; N 0.33 -2.58 12.25; Si 5.63 0.70 -11.46; N 4.72 -0.17 12.20"}, "run_times": ["relaxations with the learned potential PET-MAD, which propose the guest's sites, 3 runs (81 to 110 atoms): 63 to 195 s each on 16 vCPUs (AMD EPYC, Intel Xeon).", "r²SCAN relaxation, 17 runs (81 to 110 atoms): 58 to 590 s each on 8 vCPUs (AMD EPYC, Intel Xeon).", "r²SCAN single point, with a search for lower electronic states, in the DFT code, 14 runs (81 to 110 atoms): 231 to 2,655 s each on 8 vCPUs (AMD EPYC, Intel Xeon).", "PBEsol stresses of the perfect crystal, for its lattice, in the DFT code (3 atoms): 20 s on 16 vCPUs (AMD EPYC).", "PBEsol single point, with a search for lower electronic states, in the DFT code, 8 runs (81 to 110 atoms): 78 to 777 s each on 8 vCPUs (AMD EPYC, Intel Xeon).", "RPBE stresses of the perfect crystal, for its lattice, in the DFT code (3 atoms): 19 s on 16 vCPUs (AMD EPYC).", "RPBE single point, with a search for lower electronic states, in the DFT code, 8 runs (81 to 110 atoms): 99 to 520 s each on 8 vCPUs (AMD EPYC, Intel Xeon).", "rev-vdW-DF2 stresses of the perfect crystal, for its lattice, in the DFT code (3 atoms): 36 s on 16 vCPUs (Intel Xeon).", "rev-vdW-DF2 single point, with a search for lower electronic states, in the DFT code, 2 runs (81 atoms): 112 to 127 s each on 8 vCPUs (AMD EPYC).", "r²SCAN relaxation (432 atoms): 19 s on one H100.", "r²SCAN single point, with a search for lower electronic states, in the DFT code, 2 runs (432 atoms): 55 to 69 s each on one H100.", "PBEsol single point, with a search for lower electronic states, in the DFT code, 2 runs (432 atoms): 24 to 35 s each on one H100.", "RPBE single point, with a search for lower electronic states, in the DFT code, 2 runs (432 atoms): 21 to 32 s each on one H100.", "rev-vdW-DF2 single point, with a search for lower electronic states, in the DFT code, 2 runs (432 atoms): 22 to 34 s each on one H100."]}